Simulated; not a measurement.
{"formula": "La2Ir5Ge4", "space_group": "Fmmm", "property": "Mössbauer parameters", "of": {"nucleus": "193Ir"}, "method": {"name": "r²SCAN", "program": "dft", "known_error": "These runs use's own PAW data, which differ from the ground state's."}, "notes": ["Spin–orbit coupling is left out, which can move the gradients at and beside Ir. In our tests it moved some heavy elements' by next to nothing, and Bi's in Bi₂Se₃ by over half.", "Where the asymmetry is near 1, the signs and Vzz's axis say little."], "values": {"sites": {"Ir1": {"isomer_shift_mm_per_s": -0.49, "quadrupole_splitting_mm_per_s": -1.13, "Vzz_1e21_V_per_m2": -7.15, "asymmetry": 0.4, "Vzz_axis": "along a"}, "Ir2": {"isomer_shift_mm_per_s": -0.43, "quadrupole_splitting_mm_per_s": -2.49, "Vzz_1e21_V_per_m2": -14.2, "asymmetry": 0.92, "Vzz_axis": "at 73° to its shortest bond (to Ge)"}, "Ir3": {"isomer_shift_mm_per_s": -0.26, "quadrupole_splitting_mm_per_s": -2.14, "Vzz_1e21_V_per_m2": -13.0, "asymmetry": 0.66, "Vzz_axis": "along a"}}, "mean_isomer_shift_mm_per_s": -0.37}, "structure": {"cell": {"a": 5.695, "b": 9.897, "c": 14.738}, "sites": [["La", "8i", 0, 0, 0.3725], ["Ir", "4a", 0, 0, 0], ["Ir", "8e", 0.25, 0.25, 0], ["Ir", "8f", 0.25, 0.25, 0.25], ["Ge", "16m", 0, 0.1615, 0.1285]], "relaxed_in": "r²SCAN", "starting_structure": "a calculated one from the Alexandria database"}, "ground_state": {"method": "r²SCAN", "program": "dft", "energy_above_hull_meV_per_atom": 71, "magnetic_order": "none"}, "notes_on_the_results": {"notes": ["The parameters are for atoms at rest. Velocities are for the γ ray of 73 keV. The splitting has the sign of eQVzz, for the ground level's tabulated quadrupole moment Q of +751 mb (Stone, IAEA, INDC(NDS)-0833, 2021). A site's number counts its element's sites in the structure's order.", "By Löwdin's projections in the DFT code, Ir1's d orbitals hold 8.04 electrons, and dxy + dx²−y² − (dxz + dyz)/2 − dz² is −0.23, with z along the axis of Vzz; Ir2's d orbitals hold 8.07 electrons, and dxy + dx²−y² − (dxz + dyz)/2 − dz² is −0.08, with z along the axis of Vzz; Ir3's d orbitals hold 8.15 electrons, and dxy + dx²−y² − (dxz + dyz)/2 − dz² is +0.16, with z along the axis of Vzz. These counts move charge from anions to cations, so they compare only between sites with like neighbours, and to about 0.03 electron. A positive imbalance makes Vzz more positive, but uneven p orbitals, which aren't counted, often outweigh it.", "The isomer shift is against Ir metal, from the density at the nucleus by a straight line that is fitted to the measured shifts of 7 sites. So few sites make the known error itself unsure, and five of them are complex ions, which we calculated in salts of our own choice."]}, "run_times": {"this_property": ["r²SCAN single point with electric field gradients (11 atoms, 1,152 k-points): 71 s on 4 vCPUs (Intel Xeon).", "r²SCAN single point with electric field gradients on a coarser k-mesh as a check (11 atoms, 480 k-points): 21 s on 4 vCPUs (AMD EPYC).", "r²SCAN single point (11 atoms, 480 k-points): 14 s on 16 vCPUs (AMD EPYC).", "Together these used 9.9 vCPU-minutes."]}}